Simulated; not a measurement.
{"pair": "Ir–Hg", "atomic_numbers": [77, 80], "series": ["Short-range repulsion between Ir and another atom", "Short-range repulsion between Hg and another atom"], "about": "The energy of two neutral atoms as they're pushed together, over that of the separate atoms in the same method. It sets how an ion scatters and slows in plasma etching, sputtering and implantation. Each value is that of the lowest electronic state found with the nuclei at rest. A real collision can be too fast to stay in that state, and can eject electrons, and in a solid the neighbours change the last few eV.", "method": "All-electron calculations in PySCF, spin-unrestricted, with scalar relativity (spin-free X2C), Gaussian nuclei, density fitting and no spin–orbit coupling. The basis is Dyall's uncontracted all-electron triple-zeta one, to which we added even-tempered diffuse functions, and d and f functions in its gaps. It has no counterpoise correction. Of the functionals, r²SCAN is the main one, and only ωB97M-V has a term for dispersion.", "search": "At each distance r²SCAN searched the spins and the numbers of filled σ, π, δ and φ orbitals, in the like double-zeta basis, with real orbitals and the symmetry C2v. It moved one electron at a time, tried the neighbouring distances' configurations and orbitals, and tried opposite spins on the two atoms. The other methods ranked up to twelve of its configurations within 2 eV of its lowest, in that basis. Its own lowest few and each of theirs were then run in the triple-zeta basis, where each method gives its lowest. They all start from r²SCAN's orbitals, so they can miss a state that it puts higher or lacks, as where Hartree–Fock would part the two spins further, or slide into another of the same symmetry. No solution's stability was tested, so one may be a saddle point, and too high. For each free atom, up to eight within 2 eV were run in every method. A d-block atom was also run from every high-spin filling of its s and d orbitals, and of their hybrids. Under about 100 eV, Hartree–Fock then made a like search of its own for the pair, and gives the lower of its two results. MP2 and CCSD(T) weren't run on that search's states.", "correlated_methods": "CCSD(T) is unrestricted MP2 in the triple-zeta basis, plus the difference between CCSD(T) and MP2 in the double-zeta one, without its highest empty orbitals. For the pair it's the lowest over the configurations that are lowest in r²SCAN, ωB97M-V or MP2. A run with an amplitude over 0.6 has broken down, and isn't counted, for the pair or for an atom. CCSD(T) also needs the same Hartree–Fock determinant in both bases. So under 100 eV it isn't given where a jump in the difference between their MP2 correlation energies suggests otherwise, as at about 0.2% of points. MP2 and CCSD(T) correlate the outer 21 of the 157 electrons, and are given only at distances where a gap still lies between those and the rest. In MP2 tests of four heavy pairs that freeze shallow shells, that raised the repulsion by up to 4% at 20 to 110 eV, and by up to 16% at a few eV.", "formulas": "ZBL, Kr–C and Molière aren't calculations of this pair. They're the general screened Coulomb formulas that simulators of sputtering and implantation use, with the last two on Firsov's screening length, as in SDTrimSP's manual (Mutzke et al., report IPP 2019-02).", "numerical_checks": "A sample of 89 pairs was searched again, about twice as widely. Atoms with open d shells are the hardest to search, and there is one such atom in 39 of those pairs, and two in 14. Of the sample's 1845 distances, the second search was over 0.05 eV lower at 5 (at worst by 0.08 eV, for Mg–La at 2.2 Å, or 4% of its energy of 2.11 eV), and the first at 4 (at worst by 0.12 eV, for Br–Zr at 2 Å, or 7.1% of its energy of -1.67 eV). At 24 test geometries of 12 pairs, a much finer grid, exact integrals on the same density, and dropping fewer nearly dependent functions each moved r²SCAN's repulsion by at most 0.004 eV, and at most 0.7%.", "lab_check": "This sort of pair hasn't been checked against measurements, which we have only for pairs of noble gases. Pairs of noble gases missed our check against 26 curves of 14 pairs, which were fitted to the scattering of fast beams between 1954 and 1974, and mostly come from one review (Leonas, Sov. Phys. Usp. 15, 266 (1973)). At the middles of those curves, from 0.4 to 78 eV, r²SCAN's closest approach is off by a mean 5.4% (the mark was 5%, the signed mean is +3.7% and the worst 13%), CCSD(T)'s by 5.4% and the ZBL formula's by 9.7%. In its changes between pairs, of a mean 0.61 Å, r²SCAN is off by 21% (the mark was a third), with the right sign in 219 of the 222 over 0.1 Å.", "doubts": ["All the methods lack spin–orbit coupling, which is strong in Ir. In rough tests of six pairs with W, Pt, Pb or Bi (smeared r²SCAN without spin, in the double-zeta basis), it raised the repulsion by 8 to 48% at 2 to 5 eV, and moved it by up to 5% near 35 eV, and by at most 0.6% over 200 eV. So the last few eV are probably too low, and the free atom's spin needn't be the real one's.", "Some of these results are doubtful; see the notes after them."], "free_atoms_in_r²SCAN": {"Ir": {"spin": 3, "highest_filled_level_eV": -5.71}, "Hg": {"spin": 0, "highest_filled_level_eV": -7.01}}, "energies_eV": [{"distance_Å": 0.45, "r²SCAN": 8066.1, "LDA": 8045.9, "PBE0": 8061.1, "ωB97M-V": 8065.6, "Hartree–Fock": 8075.9, "MP2": 8069.1, "CCSD(T)": 8070.5, "ZBL": 9339.7, "Kr–C": 7592.3, "Molière": 9775.6}, {"distance_Å": 0.5, "r²SCAN": 5593.6, "LDA": 5577.0, "PBE0": 5588.2, "ωB97M-V": 5591.4, "Hartree–Fock": 5594.9, "ZBL": 6680.7, "Kr–C": 5338.7, "Molière": 7062.6}, {"distance_Å": 0.6, "r²SCAN": 2892.9, "LDA": 2881.4, "PBE0": 2889.7, "ωB97M-V": 2891.9, "Hartree–Fock": 2893.9, "ZBL": 3604.1, "Kr–C": 2785.2, "Molière": 3802.3}, {"distance_Å": 0.7, "r²SCAN": 1613.4, "LDA": 1604.7, "PBE0": 1611.4, "ωB97M-V": 1612.9, "Hartree–Fock": 1615.6, "ZBL": 2050.5, "Kr–C": 1531.3, "Molière": 2108.1}, {"distance_Å": 0.8, "r²SCAN": 938.9, "LDA": 932.1, "PBE0": 937.6, "ωB97M-V": 938.7, "Hartree–Fock": 941.6, "ZBL": 1214.5, "Kr–C": 873.1, "Molière": 1193.5}, {"distance_Å": 0.9, "r²SCAN": 564.4, "LDA": 559.0, "PBE0": 563.5, "ωB97M-V": 564.4, "Hartree–Fock": 567.0, "ZBL": 743.1, "Kr–C": 510.7, "Molière": 686.5}, {"distance_Å": 1.0, "r²SCAN": 349.4, "LDA": 344.9, "PBE0": 348.8, "ωB97M-V": 349.3, "Hartree–Fock": 352.2, "MP2": 350.8, "CCSD(T)": 351.4, "ZBL": 467.6, "Kr–C": 304.3, "Molière": 399.8}, {"distance_Å": 1.1, "r²SCAN": 221.8, "LDA": 217.8, "PBE0": 221.4, "ωB97M-V": 221.7, "Hartree–Fock": 224.9, "MP2": 222.8, "CCSD(T)": 223.5, "ZBL": 301.6, "Kr–C": 183.8, "Molière": 235.2}, {"distance_Å": 1.2, "r²SCAN": 143.3, "LDA": 139.7, "PBE0": 143.2, "ωB97M-V": 143.5, "Hartree–Fock": 146.8, "MP2": 144.2, "CCSD(T)": 145.0, "ZBL": 198.9, "Kr–C": 112.2, "Molière": 139.5}, {"distance_Å": 1.3, "r²SCAN": 93.18, "LDA": 89.91, "PBE0": 93.27, "ωB97M-V": 93.71, "Hartree–Fock": 97.26, "MP2": 93.86, "CCSD(T)": 94.77, "ZBL": 133.8, "Kr–C": 69.07, "Molière": 83.35}, {"distance_Å": 1.4, "r²SCAN": 60.58, "LDA": 57.74, "PBE0": 60.89, "ωB97M-V": 61.39, "Hartree–Fock": 65.45, "MP2": 61.1, "CCSD(T)": 62.14, "ZBL": 91.64, "Kr–C": 42.8, "Molière": 50.08}, {"distance_Å": 1.5, "r²SCAN": 39.37, "LDA": 36.89, "PBE0": 39.79, "ωB97M-V": 40.3, "Hartree–Fock": 44.3, "MP2": 39.54, "CCSD(T)": 40.68, "ZBL": 63.78, "Kr–C": 26.67, "Molière": 30.25}, {"distance_Å": 1.6, "r²SCAN": 25.52, "LDA": 23.29, "PBE0": 25.87, "ωB97M-V": 26.27, "Hartree–Fock": 30.12, "MP2": 25.29, "CCSD(T)": 26.57, "ZBL": 45.03, "Kr–C": 16.7, "Molière": 18.35}, {"distance_Å": 1.8, "r²SCAN": 10.17, "LDA": 8.455, "PBE0": 10.57, "ωB97M-V": 10.83, "Hartree–Fock": 13.78, "MP2": 9.88, "CCSD(T)": 11.01, "ZBL": 23.25, "Kr–C": 6.623, "Molière": 6.831}, {"distance_Å": 2.0, "r²SCAN": 3.386, "LDA": 2.029, "PBE0": 3.683, "ωB97M-V": 3.826, "Hartree–Fock": 5.838, "MP2": 3.511, "CCSD(T)": 4.122, "ZBL": 12.46, "Kr–C": 2.66, "Molière": 2.575}, {"distance_Å": 2.2, "r²SCAN": 0.566, "LDA": -0.367, "PBE0": 0.844, "ωB97M-V": 1.043, "Hartree–Fock": 2.327, "MP2": 0.757, "CCSD(T)": 1.163, "ZBL": 6.86, "Kr–C": 1.079, "Molière": 0.98}, {"distance_Å": 2.4, "r²SCAN": -0.54, "LDA": -1.074, "PBE0": -0.324, "ωB97M-V": -0.089, "Hartree–Fock": 0.863, "MP2": -0.344, "CCSD(T)": -0.048, "ZBL": 3.852, "Kr–C": 0.442, "Molière": 0.376}, {"distance_Å": 2.6, "r²SCAN": -0.805, "LDA": -1.232, "PBE0": -0.644, "ωB97M-V": -0.455, "Hartree–Fock": 0.32, "MP2": -0.615, "CCSD(T)": -0.389, "ZBL": 2.195, "Kr–C": 0.182, "Molière": 0.145}], "closest_approach": {"about": "The turning point of a head-on collision with that energy in the centre-of-mass frame, by interpolating each method's energies.", "values": [{"energy_eV": 1, "distance_Å": {"r²SCAN": 2.154, "LDA": 2.062, "PBE0": 2.183, "ωB97M-V": 2.205, "Hartree–Fock": 2.37, "MP2": 2.173, "CCSD(T)": 2.218, "ZBL": 2.886, "Kr–C": 2.217, "Molière": 2.196}, "formulas'_errors_in_%_of_r²SCAN's_distance": {"ZBL": 34.0, "Kr–C": 2.9, "Molière": 1.9}, "of_the_methods_but_Hartree–Fock": {"spread_in_%_of_r²SCAN's_distance": 7.3, "against_ZBL": "all stop the atoms closer together"}}, {"energy_eV": 3, "distance_Å": {"r²SCAN": 2.019, "LDA": 1.954, "PBE0": 2.034, "ωB97M-V": 2.043, "Hartree–Fock": 2.146, "MP2": 2.026, "CCSD(T)": 2.057, "ZBL": 2.488, "Kr–C": 1.974, "Molière": 1.969}, "formulas'_errors_in_%_of_r²SCAN's_distance": {"ZBL": 23.2, "Kr–C": -2.3, "Molière": -2.5}, "of_the_methods_but_Hartree–Fock": {"spread_in_%_of_r²SCAN's_distance": 5.1, "against_ZBL": "all stop the atoms closer together"}}, {"energy_eV": 10, "distance_Å": {"r²SCAN": 1.803, "LDA": 1.769, "PBE0": 1.812, "ωB97M-V": 1.817, "Hartree–Fock": 1.877, "MP2": 1.797, "CCSD(T)": 1.821, "ZBL": 2.073, "Kr–C": 1.711, "Molière": 1.723}, "formulas'_errors_in_%_of_r²SCAN's_distance": {"ZBL": 14.9, "Kr–C": -5.2, "Molière": -4.5}, "of_the_methods_but_Hartree–Fock": {"spread_in_%_of_r²SCAN's_distance": 2.8, "against_ZBL": "all stop the atoms closer together"}}, {"energy_eV": 30, "distance_Å": {"r²SCAN": 1.563, "LDA": 1.546, "PBE0": 1.566, "ωB97M-V": 1.569, "Hartree–Fock": 1.601, "MP2": 1.562, "CCSD(T)": 1.572, "ZBL": 1.721, "Kr–C": 1.475, "Molière": 1.502}, "formulas'_errors_in_%_of_r²SCAN's_distance": {"ZBL": 10.1, "Kr–C": -5.6, "Molière": -3.9}, "of_the_methods_but_Hartree–Fock": {"spread_in_%_of_r²SCAN's_distance": 1.7, "against_ZBL": "all stop the atoms closer together"}}, {"energy_eV": 100, "distance_Å": {"r²SCAN": 1.284, "LDA": 1.276, "PBE0": 1.284, "ωB97M-V": 1.285, "Hartree–Fock": 1.293, "MP2": 1.285, "CCSD(T)": 1.287, "ZBL": 1.377, "Kr–C": 1.224, "Molière": 1.265}, "formulas'_errors_in_%_of_r²SCAN's_distance": {"ZBL": 7.2, "Kr–C": -4.7, "Molière": -1.5}, "of_the_methods_but_Hartree–Fock": {"spread_in_%_of_r²SCAN's_distance": 0.9, "against_ZBL": "all stop the atoms closer together"}}, {"energy_eV": 300, "distance_Å": {"r²SCAN": 1.033, "LDA": 1.03, "PBE0": 1.033, "ωB97M-V": 1.033, "Hartree–Fock": 1.035, "MP2": 1.035, "CCSD(T)": 1.035, "ZBL": 1.101, "Kr–C": 1.003, "Molière": 1.054}, "formulas'_errors_in_%_of_r²SCAN's_distance": {"ZBL": 6.6, "Kr–C": -2.9, "Molière": 2.0}, "of_the_methods_but_Hartree–Fock": {"spread_in_%_of_r²SCAN's_distance": 0.5, "against_ZBL": "all stop the atoms closer together"}}, {"energy_eV": 1000, "distance_Å": {"r²SCAN": 0.788, "LDA": 0.787, "PBE0": 0.788, "ωB97M-V": 0.788, "Hartree–Fock": 0.789, "ZBL": 0.839, "Kr–C": 0.775, "Molière": 0.832}, "formulas'_errors_in_%_of_r²SCAN's_distance": {"ZBL": 6.5, "Kr–C": -1.6, "Molière": 5.5}, "of_the_methods_but_Hartree–Fock": {"spread_in_%_of_r²SCAN's_distance": 0.2, "against_ZBL": "all stop the atoms closer together"}}, {"energy_eV": 3000, "distance_Å": {"r²SCAN": 0.594, "LDA": 0.594, "PBE0": 0.594, "ωB97M-V": 0.594, "Hartree–Fock": 0.594, "ZBL": 0.632, "Kr–C": 0.588, "Molière": 0.64}, "formulas'_errors_in_%_of_r²SCAN's_distance": {"ZBL": 6.3, "Kr–C": -1.0, "Molière": 7.7}, "of_the_methods_but_Hartree–Fock": {"spread_in_%_of_r²SCAN's_distance": 0.1, "against_ZBL": "all stop the atoms closer together"}}]}, "momentum_transfer_cross_section": {"about": "The classical scattering integral of 1 − cos θ over the impact area, at that energy in the centre-of-mass frame, by our own quadrature. A calculated curve counts only where it's positive, so the pair's attraction is left out. The nuclear stopping is the energy that the moving atom loses to one at rest, integrated over the impact area, and so is that area times half its loss in a head-on collision. It's for the elements' mean masses, and leaves out electronic stopping.", "values": [{"energy_eV": 100, "area_Å²": {"r²SCAN": 5.86, "LDA": 5.79, "PBE0": 5.87, "ωB97M-V": 5.88, "Hartree–Fock": 6.0, "MP2": 5.87, "CCSD(T)": 5.9, "ZBL": 6.78, "Kr–C": 5.25, "Molière": 5.54}, "formulas'_errors_in_%_of_r²SCAN's_area": {"ZBL": 15.6, "Kr–C": -10.6, "Molière": -5.5}, "nuclear_stopping": {"Ir on Hg": {"energy_in_the_laboratory_eV": 196, "eV_Å²": {"r²SCAN": 574.0, "ZBL": 664.0}}, "Hg on Ir": {"energy_in_the_laboratory_eV": 204, "eV_Å²": {"r²SCAN": 599.0, "ZBL": 693.0}}}}, {"energy_eV": 300, "area_Å²": {"r²SCAN": 3.89, "LDA": 3.86, "PBE0": 3.89, "ωB97M-V": 3.89, "Hartree–Fock": 3.91, "MP2": 3.9, "CCSD(T)": 3.9, "ZBL": 4.4, "Kr–C": 3.6, "Molière": 3.93}, "formulas'_errors_in_%_of_r²SCAN's_area": {"ZBL": 13.1, "Kr–C": -7.4, "Molière": 0.9}, "nuclear_stopping": {"Ir on Hg": {"energy_in_the_laboratory_eV": 587, "eV_Å²": {"r²SCAN": 1140.0, "ZBL": 1290.0}}, "Hg on Ir": {"energy_in_the_laboratory_eV": 613, "eV_Å²": {"r²SCAN": 1190.0, "ZBL": 1350.0}}}}, {"energy_eV": 1000, "area_Å²": {"r²SCAN": 2.31, "LDA": 2.3, "PBE0": 2.31, "ωB97M-V": 2.31, "Hartree–Fock": 2.31, "ZBL": 2.61, "Kr–C": 2.22, "Molière": 2.52}, "formulas'_errors_in_%_of_r²SCAN's_area": {"ZBL": 13.0, "Kr–C": -4.0, "Molière": 8.9}, "nuclear_stopping": {"Ir on Hg": {"energy_in_the_laboratory_eV": 1958, "eV_Å²": {"r²SCAN": 2260.0, "ZBL": 2560.0}}, "Hg on Ir": {"energy_in_the_laboratory_eV": 2044, "eV_Å²": {"r²SCAN": 2360.0, "ZBL": 2670.0}}}}, {"energy_eV": 3000, "area_Å²": {"r²SCAN": 1.35, "LDA": 1.35, "PBE0": 1.35, "ωB97M-V": 1.35, "Hartree–Fock": 1.35, "ZBL": 1.53, "Kr–C": 1.32, "Molière": 1.55}, "formulas'_errors_in_%_of_r²SCAN's_area": {"ZBL": 13.1, "Kr–C": -2.3, "Molière": 14.6}, "nuclear_stopping": {"Ir on Hg": {"energy_in_the_laboratory_eV": 5875, "eV_Å²": {"r²SCAN": 3960.0, "ZBL": 4480.0}}, "Hg on Ir": {"energy_in_the_laboratory_eV": 6131, "eV_Å²": {"r²SCAN": 4140.0, "ZBL": 4680.0}}}}]}, "electronic_states": {"about": "In r²SCAN. The screening is the energy as a share of the bare nuclei's repulsion. The spin is the excess of electrons with one spin over those with the other, or 2S. Where S² is well over S(S + 1), the determinant mixes several spin states, and its spin needn't be the true ground state's. Other methods' spins are given where their lowest configuration's differs. A dipole is positive if the second atom's end is. The next configuration's energy is over the lowest's, and is given only where one that was run lies within 1 eV. It has to differ in its numbers of σ, π, δ or φ electrons, or of doubly filled orbitals.", "values": [{"distance_Å": 0.45, "screening": 0.0409, "electrons": "51 σ, 64 π, 32 δ, 10 φ", "S²": 1.78, "highest_filled_level_eV": -3.11, "dipole_D": -0.11, "next_configuration_eV": 0.78, "starts_tried": 20}, {"distance_Å": 0.5, "screening": 0.0315, "electrons": "53 σ, 64 π, 32 δ, 8 φ", "S²": 0.75, "highest_filled_level_eV": -3.66, "dipole_D": -0.04, "starts_tried": 11}, {"distance_Å": 0.6, "screening": 0.0196, "electrons": "53 σ, 64 π, 32 δ, 8 φ", "S²": 0.75, "highest_filled_level_eV": -5.52, "dipole_D": -1.97, "starts_tried": 8}, {"distance_Å": 0.7, "screening": 0.0127, "electrons": "53 σ, 64 π, 32 δ, 8 φ", "S²": 0.76, "highest_filled_level_eV": -6.43, "dipole_D": -2.2, "starts_tried": 6}, {"distance_Å": 0.8, "screening": 0.00847, "electrons": "53 σ, 64 π, 32 δ, 8 φ", "S²": 0.76, "highest_filled_level_eV": -6.44, "dipole_D": -1.58, "starts_tried": 6}, {"distance_Å": 0.9, "screening": 0.00573, "electrons": "53 σ, 64 π, 32 δ, 8 φ", "S²": 0.76, "highest_filled_level_eV": -6.06, "dipole_D": -1.61, "next_configuration_eV": 0.42, "starts_tried": 7}, {"screening": 0.00394, "electrons": "54 σ, 63 π, 32 δ, 8 φ", "S²": 0.76, "highest_filled_level_eV": -5.89, "dipole_D": 0.39, "next_configuration_eV": 0.29, "starts_tried": 15}, {"distance_Å": 1.1, "screening": 0.00275, "electrons": "54 σ, 63 π, 32 δ, 8 φ", "S²": 0.77, "highest_filled_level_eV": -5.4, "dipole_D": -0.82, "next_configuration_eV": 0.94, "starts_tried": 16}, {"distance_Å": 1.2, "screening": 0.00194, "electrons": "54 σ, 63 π, 32 δ, 8 φ", "S²": 1.19, "highest_filled_level_eV": -5.07, "dipole_D": -1.17, "spin_in_other_methods": {"Hartree–Fock": 5}, "next_configuration_eV": 0.44, "starts_tried": 17}, {"distance_Å": 1.3, "screening": 0.00137, "electrons": "54 σ, 63 π, 32 δ, 8 φ", "S²": 0.85, "highest_filled_level_eV": -4.65, "dipole_D": -1.15, "spin_in_other_methods": {"Hartree–Fock": 5}, "next_configuration_eV": 0.68, "starts_tried": 16}, {"distance_Å": 1.4, "screening": 0.000956, "electrons": "54 σ, 63 π, 32 δ, 8 φ", "S²": 0.76, "highest_filled_level_eV": -4.62, "dipole_D": -0.35, "next_configuration_eV": 0.48, "starts_tried": 17}, {"distance_Å": 1.5, "screening": 0.000666, "electrons": "54 σ, 63 π, 32 δ, 8 φ", "S²": 0.77, "highest_filled_level_eV": -4.74, "dipole_D": 0.28, "next_configuration_eV": 0.27, "starts_tried": 18}, {"distance_Å": 1.6, "screening": 0.00046, "electrons": "54 σ, 63 π, 32 δ, 8 φ", "S²": 0.78, "highest_filled_level_eV": -4.85, "dipole_D": 0.77, "next_configuration_eV": 0.06, "starts_tried": 18}, {"distance_Å": 1.8, "screening": 0.000206, "electrons": "54 σ, 64 π, 31 δ, 8 φ", "S²": 0.8, "highest_filled_level_eV": -4.68, "dipole_D": 0.75, "spin_in_other_methods": {"Hartree–Fock": 3}, "next_configuration_eV": 0.16, "starts_tried": 19}, {"distance_Å": 2.0, "screening": 7.63e-05, "electrons": "54 σ, 64 π, 31 δ, 8 φ", "S²": 0.9, "highest_filled_level_eV": -4.55, "dipole_D": 1.41, "spin_in_other_methods": {"Hartree–Fock": 3}, "next_configuration_eV": 0.23, "starts_tried": 20}, {"distance_Å": 2.2, "screening": 1.4e-05, "electrons": "54 σ, 64 π, 31 δ, 8 φ", "spin": 3, "S²": 3.77, "highest_filled_level_eV": -4.9, "dipole_D": 0.2, "next_configuration_eV": 0.14, "starts_tried": 24}, {"distance_Å": 2.4, "screening": -1.46e-05, "electrons": "54 σ, 64 π, 31 δ, 8 φ", "spin": 3, "S²": 3.77, "highest_filled_level_eV": -5.09, "dipole_D": 0.4, "next_configuration_eV": 0.13, "starts_tried": 26}, {"distance_Å": 2.6, "screening": -2.36e-05, "electrons": "54 σ, 64 π, 31 δ, 8 φ", "spin": 3, "S²": 3.77, "highest_filled_level_eV": -4.94, "dipole_D": 0.59, "next_configuration_eV": 0.09, "starts_tried": 28}]}, "convergence_with_the_basis": [{"distance_Å": 0.6, "r²SCAN_eV": {"double_zeta": 2931.6, "triple_zeta": 2892.9, "quadruple_zeta": 2884.6}, "triple_over_quadruple_in_%": 0.3}, {"distance_Å": 1.0, "r²SCAN_eV": {"double_zeta": 356.9, "triple_zeta": 349.4, "quadruple_zeta": 345.8}, "triple_over_quadruple_in_%": 1.1}, {"distance_Å": 1.6, "r²SCAN_eV": {"double_zeta": 26.33, "triple_zeta": 25.52, "quadruple_zeta": 25.35}, "triple_over_quadruple_in_%": 0.7}, {"distance_Å": 2.0, "r²SCAN_eV": {"double_zeta": 3.553, "triple_zeta": 3.386, "quadruple_zeta": 3.361}, "triple_over_quadruple_in_%": 0.7}], "against_VASP": {"about": "How close VASP's PAW files can come. These are other runs than those above: r²SCAN without spin and with Fermi smearing of 0.3 eV, for the pair and its atoms, so that both codes treat spin and occupations alike. The values are free energies. VASP had its PBE-made files, a cubic box of 11 Å and the stated cutoff. Its error is against PySCF with all electrons, and includes those of its frozen cores, its overlapping spheres, its cutoff and its box, and that of PySCF's basis. The box's reached 3.5% in tests with Cs, at 3 eV. VASP's error is given as a percentage only where the all-electron repulsion is over 3 eV. A null is a run that didn't converge or finish, as VASP's may not where its spheres overlap far.", "values": [{"distance_Å": 1.2, "all_electrons_eV": 142.3, "VASP_eV": {"Ir and Hg at 400 eV": 91.39, "Ir_sv_GW and Hg_sv_GW at 900 eV": 159.9}, "error_in_%": {"Ir and Hg at 400 eV": -35.8, "Ir_sv_GW and Hg_sv_GW at 900 eV": 12.4}}, {"distance_Å": 1.3, "all_electrons_eV": 92.1, "VASP_eV": {"Ir and Hg at 400 eV": 63.36, "Ir_sv_GW and Hg_sv_GW at 900 eV": 101.2}, "error_in_%": {"Ir and Hg at 400 eV": -31.2, "Ir_sv_GW and Hg_sv_GW at 900 eV": 9.9}}, {"distance_Å": 1.4, "all_electrons_eV": 59.52, "VASP_eV": {"Ir and Hg at 400 eV": 44.17, "Ir_sv_GW and Hg_sv_GW at 900 eV": 63.64}, "error_in_%": {"Ir and Hg at 400 eV": -25.8, "Ir_sv_GW and Hg_sv_GW at 900 eV": 6.9}}, {"distance_Å": 1.5, "all_electrons_eV": 38.29, "VASP_eV": {"Ir and Hg at 400 eV": 30.72, "Ir_sv_GW and Hg_sv_GW at 900 eV": 39.99}, "error_in_%": {"Ir and Hg at 400 eV": -19.8, "Ir_sv_GW and Hg_sv_GW at 900 eV": 4.4}}, {"distance_Å": 1.6, "all_electrons_eV": 24.37, "VASP_eV": {"Ir and Hg at 400 eV": 21.04, "Ir_sv_GW and Hg_sv_GW at 900 eV": 25.06}, "error_in_%": {"Ir and Hg at 400 eV": -13.7, "Ir_sv_GW and Hg_sv_GW at 900 eV": 2.8}}, {"distance_Å": 1.8, "all_electrons_eV": 9.128, "VASP_eV": {"Ir and Hg at 400 eV": 8.839, "Ir_sv_GW and Hg_sv_GW at 900 eV": 9.258}, "error_in_%": {"Ir and Hg at 400 eV": -3.2, "Ir_sv_GW and Hg_sv_GW at 900 eV": 1.4}}, {"distance_Å": 2.0, "all_electrons_eV": 2.552, "VASP_eV": {"Ir and Hg at 400 eV": 2.751, "Ir_sv_GW and Hg_sv_GW at 900 eV": 2.592}}, {"distance_Å": 2.2, "all_electrons_eV": -0.072, "VASP_eV": {"Ir and Hg at 400 eV": 0.096, "Ir_sv_GW and Hg_sv_GW at 900 eV": -0.045}}, {"distance_Å": 2.4, "all_electrons_eV": -0.935, "VASP_eV": {"Ir and Hg at 400 eV": -0.837, "Ir_sv_GW and Hg_sv_GW at 900 eV": -0.909}}]}, "notes_on_the_results": {"doubts": ["At 1.3, 2 Å a coupled-cluster amplitude is over 0.25, so one determinant describes the pair poorly, and MP2 and CCSD(T) are less sure there."]}, "run_times": ["a free atom's levels in PySCF, in r²SCAN and then Hartree–Fock, to choose its frozen core, 2 runs (1 atoms): 8 to 10 s each on 16 vCPUs (AMD EPYC).", "all-electron runs of a free atom in PySCF: a search of its configurations in r²SCAN, and then LDA, PBE0, ωB97M-V, Hartree–Fock, MP2 and CCSD(T), 2 runs (1 atoms): 48 to 340 s each on 16 vCPUs (AMD EPYC, Intel Xeon).", "all-electron runs of the pair at each distance in PySCF: a search of its configurations in r²SCAN, and then LDA, PBE0, ωB97M-V, Hartree–Fock, MP2 and CCSD(T) (2 atoms): 24,070 s on 32 vCPUs (AMD EPYC).", "a search of the pair's configurations, in all-electron Hartree–Fock in PySCF (2 atoms): 12,078 s on 32 vCPUs (AMD EPYC).", "all-electron runs of a free atom in PySCF, from each high-spin filling of its s and d orbitals: r²SCAN, LDA, PBE0, ωB97M-V, Hartree–Fock, MP2 and CCSD(T) (1 atoms): 779 s on 16 vCPUs (AMD EPYC).", "a wider search of the pair's configurations, in all-electron r²SCAN in PySCF (2 atoms): 3,113 s on 32 vCPUs (Intel Xeon).", "all-electron r²SCAN single points without spin in PySCF, of the pair and its atoms (2 atoms): 522 s on 16 vCPUs (AMD EPYC)."]}